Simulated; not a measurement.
{"formula": "Li3Ca2USe6", "space_group": "C2/m", "property": "altermagnetism and spin splitting", "method": {"name": "r²SCAN", "program": "dft", "known_error": "Its classing of a given order agreed with a second analysis for all 137 antiferromagnets in our tests, so it is as sure as the calculated order and structure."}, "notes": ["In the calculated order, spins are opposed in all of the U–U pairs at 6.86 Å and in none at 7.10 Å. The real crystal's pattern can be another.", "The values leave out spin–orbit coupling.", "The remaining notes are on the crystal's structure and ground state.", "A partly filled 5f shell has several states in r²SCAN, and a calculation can end in one that is up to 0.1 eV per atom above the lowest, with another gap and another ranking of the magnetic orders.", "The moments on uranium are the spins alone, without the orbital moment, which opposes the spin and is usually as large or larger. The real moments on uranium, and their order, may be quite different, or they may vanish.", "r²SCAN puts the filled 5f levels of uranium too high and the empty ones too low, so the real gap may be much wider than r²SCAN's.", "With spin–orbit coupling a gap in r²SCAN is usually too narrow, so it needn't be nearer the real one than the gap without.", "r²SCAN can choose the wrong magnetic order, or give one to a crystal that really has none."], "caution": "The crystal's structure or ground state is in some doubt; see the notes after the results.", "structure": {"cell": {"a": 7.102, "b": 12.372, "c": 6.859, "beta": 109.79}, "sites": [["Li", "2a", 0, 0, 0], ["Li", "4g", 0, 0.3479, 0], ["Ca", "4h", 0, 0.1683, 0.5], ["U", "2d", 0, 0.5, 0.5], ["Se", "4i", 0.2631, 0, 0.7463], ["Se", "8j", 0.2395, 0.3431, 0.7538]], "relaxed_in": "r²SCAN", "starting_structure": "a calculated one from the Alexandria database"}, "values": {"is_altermagnet": false, "largest_spin_moment_within_a_sphere_μB": 1.35}, "ground_state": {"method": "r²SCAN", "program": "dft", "energy_above_hull_meV_per_atom": 0, "magnetic_order": "antiferromagnetic"}, "notes_on_the_results": {"notes": ["It isn't an altermagnet, since a translation takes one spin's atoms to the other's, which makes the two spins' bands the same at every k-point. None of the orders that were searched is one.", "The remaining notes are on the crystal's structure and ground state.", "The ground state's band edges weren't searched for again with spin–orbit coupling, so its gap with that may be too wide."]}}